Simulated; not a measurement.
{"formula": "Bi6HfO8(PO4)2", "space_group": "C2", "property": "point defect", "of": {"defect": "Sn on Bi's site", "site": ["Bi", "4c", 0.0089, 0, 0.3503]}, "method": {"name": "r²SCAN supercell at one k-point, searched from several starting structures in PBEsol, corrected for its size, and set against HSE06's band edges", "program": "VASP 6.6.1, with our DFT code for the band edges and the permittivity, and pydefect 0.10.1 for the correction"}, "notes": ["Charges from +1 to −1 were calculated, in a supercell of 75 atoms whose images lie 11.3 Å apart. There, at one mean-value k-point, away from Γ, VASP relaxed twelve defect structures with PBEsol, and then, with r²SCAN, the best at each charge that the defect held. A relaxation stops, often at its first step in the second functional, once it is predicted to gain under 4 meV more in the first or 8 meV in the second, and that gain is counted. One that runs out of steps may have up to 50 meV left. The size correction (after Kumagai and Oba) uses a static permittivity of 19 to 47 by axis. Of three sites it is on the one that is lowest at a charge of −1, by 0.02 and 0.23 eV in PBEsol. Its other charges were started only there, and on another site its levels may differ.", "The remaining notes are on the crystal's structure and ground state.", "With spin–orbit coupling a gap in r²SCAN is usually too narrow, so it needn't be nearer the real one than the gap without."], "caution": "Some of these results are doubtful; see the notes after them.", "values": {"host_band_gap_eV": 4.11, "stable_charges": [1, 0, -1], "transition_levels": [{"charges": "+1/0", "above_valence_band_eV": 1.93, "below_conduction_band_eV": 2.18}, {"charges": "0/-1", "above_valence_band_eV": 1.99, "below_conduction_band_eV": 2.13}], "formation_energy_with_fermi_level_at_valence_band_top_eV": {"+1": 0.01, "0": 1.94, "-1": 3.93}, "formation_energy_with_fermi_level_in_mid_gap_eV": 1.87, "growth_for_these_energies": {"favours_the_defect": "most", "chemical_potentials_from_elements_at_0_K_eV": {"Sn": -1.12, "Bi": 0.0}, "in_equilibrium_with": ["elemental Bi", "solid HfO₂ from the Materials Project", "solid BiPO₄ from the Materials Project", "solid Bi₂Sn₂O₇ from OQMD"]}, "unpaired_electrons": {"+1": 0, "0": 1, "-1": 0}, "capture_of_a_carrier": {"charge_before": 0, "captures": "electron", "zero_phonon_line_eV": 2.13, "relaxation_energy_eV": 1.15, "mean_phonon_energy_meV": 53, "huang_rhys_factor": 21.6, "classical_barrier_to_nonradiative_capture_eV": 0.21, "emission_peak_if_radiative_eV": 0.98, "emission_width_at_300_K_eV": 0.66}}, "structure": {"cell": {"a": 15.581, "b": 5.458, "c": 11.429, "beta": 132.78}, "sites": [["Bi", "4c", 0.0089, 0, 0.3503], ["Bi", "4c", 0.1654, 0.4974, 0.6786], ["Bi", "4c", 0.1799, 0.5556, 0.0174], ["Hf", "2a", 0, 0.9827, 0], ["P", "4c", 0.1326, 0.4794, 0.2774], ["O", "2b", 0, 0.2493, 0.5], ["O", "2b", 0, 0.7638, 0.5], ["O", "4c", 0.0507, 0.6972, 0.166], ["O", "4c", 0.0683, 0.2427, 0.172], ["O", "4c", 0.1383, 0.4644, 0.4144], ["O", "4c", 0.1465, 0.7367, 0.8189], ["O", "4c", 0.1474, 0.2304, 0.8142], ["O", "4c", 0.1529, 0.9294, 0.058], ["O", "4c", 0.2486, 0.5017, 0.318]], "relaxed_in": "r²SCAN", "starting_structure": "a guess, made by putting other elements into another crystal's structure, and relaxing or resizing it with learned potentials"}, "ground_state": {"method": "r²SCAN", "program": "our DFT code", "energy_above_hull_meV_per_atom": 0, "magnetic_order": "none"}, "notes_on_the_results": {"notes": ["Aligned by the mean electrostatic potential, HSE06's valence-band top lies 0.53 eV below r²SCAN's, and its conduction-band bottom 0.22 eV above r²SCAN's, whose gap is 3.36 eV with the supercell's settings. These values leave out spin–orbit coupling, which narrows the ground state's gap by 0.35 eV. Unless it is said below, a deep level stays put while those edges move, so its depth changes by that edge's shift.", "At a charge of −1, it has 4 O at 2.24 to 2.31 Å, where Bi had 4 O at 2.20 to 2.30 Å. At a charge of 0, with one unpaired electron and 51% of the atoms' spin on one Sn, it has 4 O at 2.07 to 2.14 Å, where Bi had 4 O at 2.20 to 2.30 Å, and lies 0.3 Å off the site. At a charge of +1, it has 5 O at 1.99 to 2.12 Å, where Bi had 4 O at 2.20 to 2.30 Å, and lies 0.4 Å off the site, and one O atom has moved 1.0 Å towards the defect's site.", "At a charge of 0 the defect can capture an electron from the conduction-band bottom, which frees 2.13 eV. The atoms then move, by 3.9 amu^½ Å in mass-weighted distance, and give 1.15 eV to phonons, so the emission peaks at 0.98 eV. Of that relaxation, 0.36 eV is the correction for the cell's size, mostly for the ions' polarisation beyond it. The motion and its forces are only those within the cell. By the forces that set off that motion, the phonons' mean energy is 53 meV, and so the Huang–Rhys factor is 22. That makes the band 0.58 eV wide at half its height in the cold, and 0.66 eV at 300 K. The two states' parabolas cross 0.21 eV up, which is the classical barrier to capture without light. Any error in HSE06's gap passes into these energies. Stiff modes rule the phonons' mean energy, so the Huang–Rhys factor is a lower bound. In our tests in GaN, this method's emission peaks were 0.15 to 0.9 eV too low.", "O₂ is taken as no richer than at 1000 K and 1 bar, and all else is at 0 K. With the Fermi level less than 0.19 eV below the conduction-band bottom its energy is below zero, so it would form until it had pushed the Fermi level back.", "The charge 0 is stable by only 0.03 eV, which is within this method's error, so it may not be stable at all. Only the nearest neighbours are listed, so longer bonds may be left out. In such a compound of Bi, HSE06's gap may be too wide as well as too narrow, and the levels' depths err with it. The edges' error also passes into the formation energies of charged states, and of those with a shallow or localised carrier.", "The remaining notes are on the crystal's structure and ground state.", "Without spin–orbit coupling, a wide gap in r²SCAN of an oxide of Bi is typically within about 10% of the measured edge of absorption."], "on_the_method": {"known_error": "Twenty donors' levels were 0.15 eV from measured ones on average, but the seven deeper than 0.1 eV were 0.4 off and the worst 1.4; formation energies were 0.5 eV off for Schottky and Frenkel pairs, nearly all in halides, and a like calculation of neutral oxygen vacancies was 0.8 eV off."}}, "run_times": {"this_property": ["Our DFT code, r²SCAN single point (25 atoms, 24 k-points): 18 s on 4 vCPUs (AMD EPYC).", "Our DFT code, HSE06 single point with band energies (25 atoms, 24 k-points, bands at 1 k-point): 2.7 min on 16 vCPUs (AMD EPYC).", "Our DFT code, r²SCAN single point with band energies (25 atoms, 72 k-points, bands at 4 k-points): 15 s on 16 vCPUs (AMD EPYC).", "Our DFT code, r²SCAN DFPT Γ-point phonons, permittivity and Born charges with their ground state (25 atoms, 24 k-points, further k-points of its own for the field's response): 1.8 min on 16 vCPUs (AMD EPYC).", "Our DFT code, r²SCAN DFPT Γ-point phonons with their ground state (25 atoms, 120 k-points): 4.3 min on 16 vCPUs (AMD EPYC).", "pydefect, finite-size charge corrections, 13 runs: 2 to 3 s each on 4 vCPUs, summing to 29 s.", "Its runs, timed or not, include those on the perfect crystal, and any on an element, but not those behind its hull of competing phases."]}}